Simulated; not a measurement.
{"formula": "AgCu5Cl12", "space_group": "P-1", "property": "relaxed structure and formation energy", "method": {"name": "r²SCAN+rVV10", "program": "dft", "known_error": "On layered crystals in our tests, it missed measured formation enthalpies by 0.08 eV per atom and volumes by 1.9% on average. Its competing phases and elements may have used any of our builds. Put on one zero, their energies agreed within 0.13 meV per atom in nine of ten, but about one magnetic run in fifty ended in another state."}, "notes": ["The hull is built from a list of measured and predicted phases of these elements, in the same method. Most of those were relaxed by a learned potential and then loosely by DFT, which in a few left the potential's cell as it was.", "In our tests the cohesive energies of 22 transition metals missed by 0.4 eV per atom on average, and a compound carries its elements' errors in proportion.", "A label such as Cu1 counts that element's sites, in the structure's order.", "The formation energy is relative to fcc Ag, fcc Cu and Cl₂ molecules.", "r²SCAN binds monovalent Cu in halides too weakly against divalent Cu and the metal, by 0.3 to 0.5 eV for each Cu atom in our tests against measurement. So it makes the real CuCl, CuBr and CuI unstable, and halides with less Cu too stable.", "Without a U, the gap in r²SCAN+rVV10 of a compound with moments on an open d shell can be several times too narrow.", "r²SCAN+rVV10 can choose the wrong magnetic order, or give one to a crystal that really has none."], "caution": "Some of these results are doubtful; see the notes after them.", "values": {"formation_energy_eV_per_atom": -0.745, "energy_above_hull_meV_per_atom": 21, "cohesive_energy_eV_per_atom": 2.94, "band_gap_eV": 0.35, "gap_is_direct": false, "least_direct_gap_eV": 0.57, "density_g_per_cm3": 3.68, "volume_Å3_per_atom": 21.31, "magnetic_order": "ferrimagnetic", "kind_of_order_is_decided_in_this_method": true, "net_moment_μB_per_formula_unit": 0.0, "dimensions_of_bonding": 2, "is_polar": false, "nearest_neighbours_Å": {"Cu–Cl": 2.25, "Ag–Cl": 2.45}, "neighbours": {"Ag": "6 Cl (2 at 2.45, 2 at 2.50 and 2 at 3.04 Å)", "Cu1 and Cu2": "6 Cl (4 at 2.29 to 2.31 and 2 at 2.81 to 2.88 Å) [CuCl₆ octahedron, uneven bonds, angles 85 to 95°]", "Cu3": "6 Cl (4 at 2.25 to 2.33 and 2 at 2.73 to 2.81 Å) [CuCl₆ octahedron, uneven bonds, angles 85 to 94°]", "Cl1": "1 Cu at 2.25 Å and 2 Ag at 2.45 and 3.04 Å", "Cl2, Cl4 and Cl6": "3 Cu (2 at 2.29 to 2.31 and 1 at 2.81 to 2.88 Å, the nearest two 95° apart)", "Cl3": "3 Cu (1 at 2.28, 1 at 2.33 and 1 at 2.73 Å, the nearest two 94° apart)", "Cl5": "2 Cu at 2.31 and 2.81 Å and 1 Ag at 2.50 Å"}, "shortest_distances_of_other_pairs_Å": {"Cu–Cu": 3.36, "Ag–Cu": 3.36, "Ag–Ag": 3.71}, "lowest_mixture_of_other_formulas": [{"formula": "CuCl2", "space_group": "C2/m", "share_of_atoms": 0.833, "formation_energy_eV_per_atom": -0.804, "structure_is_from": "the Materials Project"}, {"formula": "Ag3Cl5", "space_group": "C2/m", "share_of_atoms": 0.148, "formation_energy_eV_per_atom": -0.621, "structure_is_by_analogy": true}, {"formula": "Cl2", "space_group": "Cmce", "share_of_atoms": 0.018, "formation_energy_eV_per_atom": -0.207, "structure_is_from": "the Materials Project"}], "energy_above_that_mixture_meV_per_atom": 21}, "structure": {"cell": {"a": 3.706, "b": 9.019, "c": 12.024, "alpha": 96.71, "beta": 74.89, "gamma": 96.92}, "sites": [["Ag", "1a", 0, 0, 0], ["Cu", "1f", 0.5, 0, 0.5], ["Cu", "2i", 0.172, 0.3338, 0.4986], ["Cu", "2i", 0.2771, 0.6607, 0.0066], ["Cl", "2i", 0.2323, 0.8688, 0.1308], ["Cl", "2i", 0.2426, 0.1134, 0.3814], ["Cl", "2i", 0.2766, 0.4511, 0.8812], ["Cl", "2i", 0.0959, 0.5523, 0.6178], ["Cl", "2i", 0.1823, 0.2338, 0.1134], ["Cl", "2i", 0.5522, 0.7782, 0.3857]], "relaxed_in": "r²SCAN+rVV10", "before_relaxation": {"source": "a calculated one from the Alexandria database", "space_group": "P-1", "cell": {"a": 4.052, "b": 9.066, "c": 13.02, "alpha": 97.72, "beta": 90.21, "gamma": 92.08}, "sites": [["Ag", "1a", 0, 0, 0], ["Cu", "1f", 0.5, 0, 0.5], ["Cu", "2i", 0.1672, 0.3336, 0.4998], ["Cu", "2i", 0.1861, 0.669, 0.0196], ["Cl", "2i", 0.1432, 0.8613, 0.1452], ["Cl", "2i", 0.1618, 0.1109, 0.3942], ["Cl", "2i", 0.167, 0.4733, 0.8932], ["Cl", "2i", 0.1735, 0.5564, 0.6057], ["Cl", "2i", 0.4507, 0.2102, 0.074], ["Cl", "2i", 0.4957, 0.7772, 0.3942]]}}, "notes_on_the_results": {"notes": ["DFT reaches this structure both by itself and after a learned potential has taken the relaxation's first steps. No distortion of lower symmetry was looked for, except any that an order of spins or orbitals brings, so the crystal may be unstable against one.", "The crystal's relaxation moved far from the starting structure.", "Through its 6 Cl, Ag shares edges with 2 Ag and 4 Cu. Through their 6 Cl, Cu1 and Cu2 each share edges with 6 Cu. Through its 6 Cl, Cu3 shares edges with 2 Ag and 4 Cu.", "The strongest bonds, judged by their lengths, form layers, and the shortest contact between those is Cl–Cl at 3.53 Å.", "The band gap runs from the top of the valence bands at the zone-boundary point k = (0, 0, 0.5) in the spin of the positive moments to the bottom of the conduction bands at the zone-boundary point k = (0.5, 0, 0) in the other. The least direct gap within one spin lies at Γ. Here k is in the reciprocal axes of the conventional cell."]}, "run_times": {"relaxation_and_ground_state": ["The learned potential PET-MAD, first guess at the structure, which DFT may not use (18 atoms): 16 s on 4 vCPUs (AMD EPYC).", "r²SCAN+rVV10 single point, 58 runs: from 7 s (18 atoms, 56 k-points, spin-polarised, light settings) to 59 s (18 atoms, 128 k-points, spin-polarised) on 16 vCPUs, summing to 24 min.", "r²SCAN+rVV10 relaxation, 8 runs (spin-polarised): from 16 s (18 atoms, 24 k-points, 2 steps) to 2.8 min (18 atoms, 108 k-points, 10 steps) on 16 vCPUs, summing to 7.7 min.", "r²SCAN+rVV10 single point with band energies, 2 runs (18 atoms, 120 k-points, spin-polarised): 32 s (bands at 217 k-points) and 61 s (bands at 51 k-points) on 16 vCPUs.", "Together these used 8.9 vCPU-hours."]}}